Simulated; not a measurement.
{"step": "SiHI2* → SiI2* + H*", "face": "NiSi(111)", "about": "Part of a network of reactions for the thermal atomic layer deposition of NiSi on itself. The slab was cut from the crystal at rev-vdW-DF2's lattice (a = 5.156, b = 3.364, c = 5.600 Å), and is 8.2 Å thick, with its lowest 57% of atoms held and Ni and Si outermost. In rev-vdW-DF2 it had the lowest surface energy, by only 1 to 3%, of 39 endings of 9 low-index faces that aren't polar, each in its smallest cell, at chemical potentials midway between those of the film's equilibria with its two neighbouring solids. In rev-vdW-DF2's tests of this slab with Cl, CO and an adatom, a finer k-mesh than the energies' moved an energy of adsorption by up to 0.01 eV (0.8%), a wider cell (where the site was the same) by 0.009 eV (0.7%), and more held layers by 0.03 eV (2.3%), where the percentages are of those energies' mean size.", "method": "Plane-wave PAW DFT in our DFT code. rev-vdW-DF2 made the structures and vibrations, from starts that learned potentials proposed, and r²SCAN+rVV10, optB88-vdW and RPBE are single points on those structures. optB88-vdW is close kin to rev-vdW-DF2, so their agreement shows little, and RPBE has no dispersion, so it binds large fragments too weakly. A star marks what is adsorbed. Each fragment is alone in its cell on a clean face, where a film that grows is crowded and rough. Energies are electronic, with no zero-point energy unless they say so. The slab is Ni42Si48, with its lowest 51 atoms held, in a cell of 1.16 nm² by 25 Å, with a dipole correction. Its k-mesh is 2×2 shifted for structures and 3×3 shifted for energies, which are extrapolated from a Gaussian smearing of 0.2 eV. Each energy had a search for lower electronic states. rev-vdW-DF2's also tested for a magnet, and the other methods have spin only where it found one. Wavenumbers are with the slab held still, so by the reduced mass the stretch of a bond to one of its atoms is too low, by up to about half where that atom is much the lighter. Reactants and products are each at their lowest found, and apart, from runs that aren't among those timed here. Atoms count as bonded within 1.22 times the sum of their covalent radii plus 0.1 Å, and hollows of different stacking aren't told apart.", "search": "The learned potential PET-MAD began 18 scans and 40 guesses with the bonds half made, and refined the lowest, which it also tried at 24 other places. Another learned potential climbed from 32 copies of the lowest tops. A second search began from a low pose of SiHI2* that DFT had relaxed, and DFT also tried pulling that apart. DFT tried 4 of the lowest paths, and a lower one may exist. Moves between sites and conformers are taken to be faster than the step. One calculator jumped between all these structures, which is the likely cause of any warning on its trajectory's energy.", "known_errors": ["Against 15 barriers of small molecules on Ru, Rh, Ir and NiAl, derived from measurements (three are those of functionals that match molecular beams, one of them RPBE), the mean absolute error was 0.41 eV (46% of the mean size) in rev-vdW-DF2, 0.50 (55%) in r²SCAN+rVV10, 0.35 (39%) in optB88-vdW and 0.16 (18%) in RPBE. On average rev-vdW-DF2 put the 7 from the gas 0.56 eV (77%) too low, the 5 splittings on the surface 0.29 eV (31%) too low and the 3 recombinations 0.28 eV (22%) too high. In rev-vdW-DF2, 29 differences between them of over 0.2 eV (0.87 on average) were 58% off, and 86% had the right sign. So rev-vdW-DF2 missed our pass mark (0.2 eV and 25%, with differences under 50% off and 85% right in sign). RPBE met it. Trends between faces are barely tested. No measured case had a halogen, a precursor or a large ligand, or was on Mo or a silicide.", "A random 162 steps were searched again on PET-MAD alone, about three times as hard and from another seed. In rev-vdW-DF2 its top was over 0.1 eV lower (about 14% of a typical barrier) in 24, and that much higher in 11. Only 10 of the lower ones were converged saddles that lead to the products, and those were at most 0.5 eV lower.", "As a test of the program alone, VASP made r²SCAN+rVV10 single points on the same structures for 1099 steps of smaller fragments without spin. Its barriers differed from our DFT code's by a mean 0.004 eV (0.6% of their mean size), and by at most 0.03."], "outcome": "On the lowest proposed path DFT found no saddle, and its start relaxed straight to the products. The top is no stationary point: DFT relaxed it with its reacting coordinates held where PET-MAD's path was highest, and with springs on any other bond within the adsorbate that was about to part.", "top_above_the_reactants_eV": {"r²SCAN+rVV10": 0.05, "optB88-vdW": 0.39, "RPBE": 0.26}, "reaction_energy_eV": {"rev-vdW-DF2": -0.67, "r²SCAN+rVV10": -0.96, "optB88-vdW": -0.6, "RPBE": -0.7, "range": "0.36 eV, 49% of their mean size (0.36 eV without RPBE)", "signs": "agree"}, "rates": {"about": "By transition-state theory, at kT/h over the highest in free energy of the top and the two sides, with no tunnelling, diffusion or count of equivalent paths. Where two fragments meet, a constant is per site, and is to be multiplied by both coverages. The adsorbate's atoms vibrate harmonically on a rigid slab, with imaginary modes and those under 50 cm⁻¹ raised to that, which understates the entropy of what is loosely bound.", "°C": [200, 300, 400], "forward": {"rev-vdW-DF2_zero_point_change_to_the_top_eV": -0.06, "rev-vdW-DF2_prefactor_over_the_top_at_300_°C_per_s": "6.5e+12", "log10_rate_constant_per_s": {"rev-vdW-DF2": [10.7, 11.2, 11.4], "r²SCAN+rVV10": [12.9, 13.0, 13.0], "optB88-vdW": [9.3, 9.9, 10.4], "RPBE": [10.7, 11.1, 11.4], "range": [3.6, 3.1, 2.6], "range_without_RPBE": [3.6, 3.1, 2.6]}}, "backward": {"rev-vdW-DF2_zero_point_change_to_the_top_eV": -0.05, "rev-vdW-DF2_prefactor_over_the_top_at_300_°C_per_s": "7.9e+12", "log10_rate_constant_per_s": {"rev-vdW-DF2": [3.6, 5.3, 6.5], "r²SCAN+rVV10": [2.7, 4.5, 5.8], "optB88-vdW": [2.9, 4.7, 5.9], "RPBE": [3.2, 5.0, 6.2], "range": [0.9, 0.8, 0.7], "range_without_RPBE": [0.9, 0.8, 0.7]}}}, "in_rev-vdW-DF2": {"apart": {"SiHI2*": "Si to 1 Ni; I to 1 Si", "H*": "H to 1 Si", "SiI2*": "I to 1 Si; Si to 1 Ni and 3 Si"}, "along_the_path": {"top": {"eV_against_the_top_on_the_structures_mesh": 0.0, "parting_Si2–H3_Å": 2.06, "bonded": "I to 1 Si; Si to 1 Ni and 2 Si; H to 1 Ni"}, "after": {"eV_against_the_top_on_the_structures_mesh": -0.4, "parting_Si2–H3_Å": 3.0, "bonded": "I to 1 Si; Si to 1 Ni and 2 Si; H to 1 Ni and 1 Si"}}, "at_the_top": {"bonds_to_the_slab_Å": {"I1–Si(s)": [2.7], "Si2–Ni(s)": [2.21], "Si2–Si(s)": [2.34, 2.82], "H3–Ni(s)": [1.51]}, "own_bonds_Å": {"I1–Si2": 2.74, "Si2–I4": 2.52}, "bader_charge_e": -0.17, "bader_charges_e": {"I1": -0.32, "Si2": 0.74, "H3": -0.16, "I4": -0.43}, "work_function_eV": {"clean": 4.92, "with_it": 4.82}, "d_band_centre_of_the_bonded_atoms_when_clean_eV": -2.02, "largest_move_of_a_slab_atom_Å": 0.92, "wavenumbers_cm-1": "279i 28 34 41 68 82 97 233 319 354 412 1804", "structure_Å": "I1 0.00 0.00 2.41; Si2 -2.08 1.39 1.30; H3 -3.91 0.47 1.50; I4 -2.71 2.73 3.34; Si(s) 1.10 -0.26 -0.04; Si(s) -1.10 2.79 -0.29; Ni(s) -3.65 0.51 0.01; Si(s) -3.87 2.77 -0.38"}}, "notes": ["Another path has a saddle in rev-vdW-DF2, at +0.28 eV from this top."], "notes_on_the_results": {"doubts": ["SiI2* moves an atom of the slab by 0.88 Å, so it doesn't simply lie on the face as that was cut.", "The top moves an atom of the slab by 0.92 Å, so it doesn't simply lie on the face as that was cut."]}, "run_times": ["a search for a fragment's poses with the learned potential PET-MAD (94 atoms): 445 s on 16 vCPUs (AMD EPYC).", "a search for a step's saddles with the learned potential PET-MAD, 2 runs (94 atoms): 1,004 to 1,662 s each on 16 vCPUs (AMD EPYC, Intel Xeon).", "rev-vdW-DF2 search for a saddle and its ends in our DFT code, with the learned potential PET-MAD choosing the steps, 4 runs (94 atoms): 644 to 1,474 s each on 16 vCPUs (AMD EPYC).", "rev-vdW-DF2 relaxation of a slab in our DFT code (90 atoms): 40 s on 16 vCPUs (AMD EPYC).", "rev-vdW-DF2 single point on a slab in our DFT code, with a search for lower electronic states, 3 runs (90 to 94 atoms): 27 to 255 s each on 16 vCPUs (AMD EPYC).", "r²SCAN+rVV10 single point on a slab in our DFT code, with a search for lower electronic states, 2 runs (90 to 94 atoms): 126 to 202 s each on 16 vCPUs (AMD EPYC, Intel Xeon).", "optB88-vdW single point on a slab in our DFT code, with a search for lower electronic states, 2 runs (90 to 94 atoms): 44 to 52 s each on 16 vCPUs (AMD EPYC).", "RPBE single point on a slab in our DFT code, with a search for lower electronic states, 2 runs (90 to 94 atoms): 29 to 55 s each on 16 vCPUs (AMD EPYC, Intel Xeon).", "searches for saddles and their ends with a learned potential, and not DFT (94 atoms): 19 s on one shared H100.", "rev-vdW-DF2 force constants of an adsorbate by finite differences in our DFT code (94 atoms): 298 s on 16 vCPUs (AMD EPYC)."]}